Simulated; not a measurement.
{"material": "amorphous Al₆₃Si₃₂Ti₅ oxide", "nominal_atomic_percent": {"Al": 23.46, "O": 62.76, "Si": 11.92, "Ti": 1.86}, "how_its_cells_were_made": "The learned potential PET-MAD-S 1.6 cooled 6 melts of about 102 atoms (starting temperature 3500 to 4200 K) at 78 to 93 K/ps, with its pressure corrected to DFT's, to 45% of their starting temperature, and then to 300 K in a few ps. VASP, in r²SCAN+rVV10 without spin, then relaxed each glass's atoms and volume at 0 K. Springs kept the hot anions from pairing. So fast a quench leaves more disorder than a real glass has, and the composition may really crystallise or unmix.", "cell": "Number 4 of 6. One cell's values scatter about the glass's.", "atoms_in_the_cell": {"Al": 24, "O": 64, "Si": 12, "Ti": 2}, "structure": {"method": "A learned potential's quench, last relaxed in r²SCAN+rVV10 by our DFT code.", "cubic_cell_side_angstrom": 10.783, "positions_angstrom": {"Al": [[10.03, 7.69, 9.72], [1.74, 2.81, 1.91], [8.62, 4.73, 5.87], [1.55, 7.25, 3.27], [4.62, 2.09, 6.36], [10.51, 10.24, 0.48], [2.92, 6.14, 1.12], [3.05, 5.2, 4.23], [9.64, 1.46, 4.81], [4.74, 5.26, 7.41], [5.22, 5.78, 10.51], [7.1, 9.62, 9.32], [7.32, 1.83, 2.64], [6.02, 6.93, 2.49], [10.6, 5.85, 1.23], [9.36, 7.91, 2.32], [7.55, 9.63, 1.62], [6.02, 8.17, 6.97], [9.59, 3.06, 1.87], [7.37, 4.54, 1.03], [1.93, 5.83, 9.31], [1.82, 4.45, 7.01], [5.31, 0.05, 1.18], [3.17, 10.2, 6.67]], "O": [[2.32, 5.62, 2.74], [10.04, 3.3, 9.51], [9.76, 0.81, 10.47], [3.47, 2.37, 5.07], [10.15, 8.85, 6.31], [3.97, 9.86, 1.6], [6.56, 9.94, 0.18], [5.33, 7.7, 3.91], [6.23, 2.77, 3.55], [4.67, 4.81, 4.18], [1.1, 8.62, 4.18], [2.26, 1.53, 2.91], [3.58, 0.94, 7.64], [3.63, 2.83, 9.51], [1.58, 4.61, 5.22], [0.84, 2.08, 4.97], [2.01, 9.46, 7.71], [2.51, 10.75, 5.19], [7.08, 6.01, 10.77], [9.75, 3.54, 5.13], [9.04, 1.94, 3.18], [1.92, 2.82, 7.41], [10.46, 0.01, 4.41], [5.52, 4.08, 0.24], [10.68, 6.69, 2.8], [7.53, 7.01, 7.14], [5.73, 5.77, 8.76], [9.9, 7.36, 0.65], [0.3, 2.52, 0.89], [2.98, 5.51, 7.72], [9.21, 8.5, 4.06], [9.32, 6.04, 9.21], [6.72, 5.23, 2.62], [4.38, 8.94, 6.16], [7.46, 7.94, 2.15], [0.46, 3.71, 2.93], [6.02, 8.35, 8.72], [9.46, 6.24, 5.58], [9.29, 9.64, 1.6], [0.08, 9.35, 9.74], [4.76, 6.56, 1.33], [4.93, 3.64, 6.98], [8.74, 4.25, 7.51], [7.09, 4.71, 5.15], [5.09, 6.68, 6.33], [7.28, 0.11, 8.19], [6.68, 0.19, 2.4], [1.02, 7.35, 9.03], [8.4, 8.38, 9.43], [2.72, 9.08, 10.21], [2.3, 7.82, 1.69], [7.83, 2.81, 1.24], [3.1, 3.56, 1.15], [9.25, 4.73, 1.34], [0.59, 4.99, 8.15], [5.77, 0.82, 6.12], [7.17, 9.3, 6.14], [1.23, 5.53, 0.25], [1.39, 1.45, 9.49], [1.26, 10.22, 1.27], [2.92, 6.92, 4.78], [4.9, 1.59, 0.65], [3.46, 5.95, 10.2], [8.39, 1.0, 5.9]], "Si": [[2.57, 9.33, 1.05], [10.76, 2.0, 10.13], [2.64, 1.97, 8.55], [10.57, 9.28, 4.75], [2.34, 1.38, 4.5], [1.55, 8.91, 9.11], [4.31, 2.98, 0.21], [6.17, 4.31, 3.93], [7.18, 0.18, 6.57], [9.84, 4.61, 8.58], [4.34, 7.59, 5.16], [0.45, 3.6, 4.54]], "Ti": [[7.38, 6.76, 9.0], [8.75, 7.83, 5.85]]}}, "density": {"method": "The volume that VASP's r²SCAN+rVV10 gave after the learned potential's quench.", "known_error": "It was 4% from the measured density (root mean square) in 45 oxide glasses and dense films.", "g_per_cm3": 2.79}, "thermal_conductivity": {"method": "Calculated by the harmonic theory of Allen and Feldman, in r²SCAN+rVV10 without spin, by our plane-wave PAW DFT code. That relaxed the cell's atoms again at its volume, to 0.003 eV/Å, and found its force constants by perturbation theory, at 500 eV and Γ. They were interpolated to 4×4×4 wavevectors, with the long-ranged forces of the Born charges. A mode's diffusivity sums its couplings to the others by the heat flux, and we gave that sum's delta function a Gaussian's standard deviation of 1.5 meV, which is four spacings of the lower half of the modes. The modes have Bose–Einstein statistics, and the structure is frozen at every temperature. Anharmonicity, the long free paths of sound waves, any electrons' heat and a film's interfaces are left out.", "known_error": "It usually reads low, and it failed its check on films. For about 55 bulk oxide glasses at room temperature, it gave a median 0.8 of the measured value, and 0.65 to 1.1 for eight in ten. About a quarter of those were measured as diffusivities, which we multiplied by our own heat capacities. For 19 oxide and nitride films the median was 0.8 too, but that range was 0.5 to 1.6, and it predicted the changes between one laboratory's films no better than assuming none. In–Zn and In–Ga–Zn oxides read 0.45 to 0.75, and no oxide of Hf or Zr could be checked. Other temperatures are nearly unchecked, and the cold values can be much lower still, as Si₃N₄'s was at 100 K.", "at_300_k_w_per_m_k": 1.13, "along_x_y_and_z_at_300_k_w_per_m_k": [1.24, 1.11, 1.03], "by_temperature_w_per_m_k": {"100 K": 0.488, "150 K": 0.726, "200 K": 0.903, "250 K": 1.03, "300 K": 1.13, "400 K": 1.25, "500 K": 1.32, "600 K": 1.37}}, "dielectric_response": {"method": "Perturbation theory in r²SCAN+rVV10 by our DFT code, on a shifted 2×2×2 mesh, with the ions' part from the harmonic modes at Γ. One soft mode can dominate that part in a cell.", "known_error": "These weren't themselves checked against measurements. In 356 oxide cells both constants were a median 2% above those of a method in VASP, whose static constant erred by about 25% against measured oxides. That one was 1.6 to 1.8 times too high for five of nine films with much La or Zr, and only 0.4 to 0.6 of the four highest measured constants, those of Nb₂O₅, SrTa₂O₆, LaLuO₃ and a bismuth borate.", "electronic_dielectric_constant": 2.64, "static_dielectric_constant": 6.47, "mean_born_charges_e": {"Al": 2.75, "O": -1.75, "Si": 3.17, "Ti": 4.02}}, "run_times": ["r²SCAN+rVV10 relaxation, perturbation theory with a field and Allen–Feldman sums in our DFT code (102 atoms): 372 s on 16 vCPUs (AMD EPYC)."]}